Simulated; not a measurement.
{"formula": "Ba3CoSb2O9", "space_group": "P6_3/mmc", "property": "a calculation that gave no result", "of": {"calculation": "a slab", "settings": {"faces": 3, "most_electrons": 3000, "hybrid_electrons": 1650, "states": true, "thickness": 12, "hybrid": true}, "face": "(1 0 -1 1)", "cut": "2 of 2"}, "method": {"name": "a slab, for the crystal as relaxed in r²SCAN+U (U = 2.3 eV on Co)", "program": "dft"}, "notes": ["The remaining notes are on the crystal's structure and ground state.", "In our tests on oxides, the gap in r²SCAN with a U missed measured ones by 0.5 eV on average, and was about as often too wide as too narrow.", "r²SCAN+U can choose the wrong magnetic order, or give one to a crystal that really has none."], "structure": {"cell": {"a": 5.868, "c": 14.514}, "sites": [["Ba", "2b", 0, 0, 0.25], ["Ba", "4f", "1/3", "2/3", 0.0877], ["Co", "2a", 0, 0, 0], ["Sb", "4f", "1/3", "2/3", 0.6518], ["O", "6h", 0.5186, 0.0372, 0.25], ["O", "12k", 0.1696, 0.3392, 0.5844]], "relaxed_in": "r²SCAN+U (U = 2.3 eV on Co)", "starting_structure": "a measured one from the Crystallography Open Database"}, "ground_state": {"method": "r²SCAN+U", "program": "dft", "energy_above_hull_meV_per_atom": 0, "magnetic_order": "antiferromagnetic"}, "notes_on_the_results": {"notes": ["The slab of (1 0 -1 1) gave no values. A run needed more time or memory than it was given."]}, "run_times": {"this_calculation": ["The learned potential PET-OMat, first guess at the structure, which DFT may not use (60 atoms): 10 s on 4 vCPUs (AMD EPYC).", "The learned potential PET-OMat, screening and relaxations of candidate slabs, 5 runs: from 11 s (at most 96 atoms) to 15 min (at most 200 atoms, 8 faces) on 16 vCPUs (AMD EPYC), summing to 30 min.", "r²SCAN+U relaxation in a fixed cell, 6 runs (spin-polarised): from 1.9 min (60 atoms, 16 k-points, 6 steps) to 17 min (120 atoms, 6 k-points, cell with vacuum, 10 steps) on 16 vCPUs (AMD EPYC), summing to 51 min.", "r²SCAN+U single point, 8 runs (spin-polarised): from 21 s (60 atoms, 24 k-points) to 9.5 min (180 atoms, 8 k-points, cell with vacuum) on 16 vCPUs (AMD EPYC), summing to 22 min.", "r²SCAN+U single point with band energies, 3 runs (8 k-points, spin-polarised): from 18 s (60 atoms, bands at 1 k-point) to 30 min (180 atoms, bands at 22 k-points, cell with vacuum) on 16 vCPUs (AMD EPYC), summing to 41 min.", "HSE06 single point with band energies (60 atoms, 6 k-points, bands at 1 k-point, spin-polarised): 78 s on 32 vCPUs (AMD EPYC).", "HSE06 single point (120 atoms, 3 k-points, spin-polarised, cell with vacuum): 9.1 h on 32 vCPUs (Intel Xeon).", "HSE06 single point, unfinished (60 atoms, 6 k-points, spin-polarised, cell with vacuum): 20 h on 16 vCPUs (AMD EPYC).", "r²SCAN+U single point, out of memory, 2 runs (300 atoms, 4 k-points, spin-polarised, cell with vacuum): 58 to 78 s each on 32 vCPUs.", "Together these used 650 vCPU-hours."]}}